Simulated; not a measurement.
{"formula": "Ti3AlC4", "space_group": "Pm-3m", "property": "thermal expansion", "method": {"name": "the quasi-harmonic approximation to first order (Grüneisen's relation), by finite displacements in r²SCAN", "program": "The DFT code for the forces and stresses, with our own scripts for the phonons and their sums", "known_error": "In our test of r²SCAN on 24 metals, mostly elements, the mean coefficient near 300 K was typically 10% from the measured one, and nine in ten were within 27%."}, "notes": ["The phonons are frozen waves at 2 special wavevectors, in supercells of up to 32 atoms, with the crystal pulled and pushed by up to 0.8%.", "The modes and the stiffness are kept as at 0 K, so above 300 K a real crystal's coefficient usually rises further than these do.", "The full quasi-harmonic approximation, which lets the crystal soften as it swells and here, as a simplification, takes each frequency as a straight line in the strain, is no surer than the first order.", "In our test, a finer set of wavevectors typically moved the Grüneisen parameter of a group of modes by under 0.1, but by up to 0.4, and its mean frequency by up to 6%.", "The listed modes are at the volume of 0 K, and their Grüneisen parameters are for pressure from all sides. A single mode's is less sure than a group's, above all at a low frequency.", "Left out are defects, melting and other changes of phase, and any anharmonicity beyond the modes' shift with strain.", "A mean coefficient is over the directions, and at one temperature unless a range is named. The bulk moduli are Reuss's bound. Those at 0 and 300 K are the static lattice's at those temperatures' volumes, so they have only the softening that comes from swelling. The modes are grouped by frequency, and their Grüneisen parameters are weighted by heat capacity. Those, the thermal pressures and any compliances are at the volume of 0 K with zero-point motion, and the mean coefficient is the thermal pressure over three times the modulus there.", "Wavevectors q are in the reciprocal axes of the conventional cell."], "structure": {"cell": {"a": 4.314}, "sites": [["Ti", "3c", 0, 0.5, 0.5], ["Al", "1a", 0, 0, 0], ["C", "1b", 0.5, 0.5, 0.5], ["C", "3d", 0.5, 0, 0]], "relaxed_in": "r²SCAN", "starting_structure": "an ordered model of a disordered alloy, made by putting other elements into a structure from the Materials Project or the Crystallography Open Database and relaxing it with the learned potential PET-OMat"}, "values": {"mean_linear_expansion_at_300_K_1e-6_per_K": 7.3, "mean_linear_expansion_by_temperature_1e-6_per_K": {"100 K": 2.1, "200 K": 5.4, "300 K": 7.3, "400 K": 8.3, "500 K": 8.8, "700 K": 9.3, "1000 K": 9.7, "1300 K": 9.8}, "mean_linear_expansion_from_300_to_1000_K_1e-6_per_K": 9.0, "fully_quasi_harmonic_expansion_at_300_K_1e-6_per_K": 7.5, "mean_gruneisen_parameter_at_300_K": 1.76, "mean_frequency_by_half_of_the_modes_cm-1": {"lower": 271, "upper": 564}, "gruneisen_parameter_by_half_of_the_modes": {"lower": 1.9, "upper": 1.6}, "part_of_mean_expansion_by_half_of_the_modes_1e-6_per_K": {"lower": 4.8, "upper": 2.5}, "thermal_pressure_at_300_K_MPa_per_K": 5.2, "zero_point_swelling_percent_of_volume": 0.83, "volume_at_300_K_Å3_per_atom": 10.16, "density_at_300_K_g_per_cm3": 4.47, "static_bulk_modulus_GPa": 244, "bulk_modulus_at_0_K_GPa": 237, "bulk_modulus_at_300_K_GPa": 235, "heat_capacity_at_constant_pressure_at_300_K_J_per_K_mol_atoms": 18.3, "specific_heat_at_300_K_J_per_g_K": 0.668, "electrons_part_of_heat_capacity_J_per_K_mol_atoms": 0.2, "calculated_wavevectors": [{"at": "q = (1/4, 1/4, 0)", "percent_of_zone": 50.0, "modes_as_cm-1_and_gruneisen_parameter": [[145, 2.9], [150, 0.6], [228, 1.86], [240, 2.28], [244, 1.48], [257, 2.12], [279, 1.65], [282, 1.2], [312, 1.62], [320, 2.15], [337, 1.53], [367, 1.75], [477, 1.86], [482, 2.06], [523, 1.85], [528, 1.51], [532, 1.57], [547, 1.6], [553, 1.69], [558, 1.53], [598, 1.43], [601, 1.36], [620, 1.23], [625, 1.21]]}, {"at": "q = (1/2, 1/4, 1/4)", "percent_of_zone": 50.0, "modes_as_cm-1_and_gruneisen_parameter": [[196, 2.87], [207, 2.11], [212, 2.37], [232, 2.71], [244, 2.09], [261, 2.16], [272, 2.04], [303, 1.79], [319, 1.82], [327, 1.65], [357, 1.42], [407, 1.41], [473, 1.71], [478, 1.86], [524, 1.78], [548, 1.55], [552, 1.58], [555, 1.59], [566, 1.48], [578, 1.45], [620, 1.21], [660, 1.24], [671, 1.18], [677, 1.22]]}]}, "ground_state": {"method": "r²SCAN", "program": "dft", "energy_above_hull_meV_per_atom": 233, "magnetic_order": "none"}, "notes_on_the_results": {"notes": ["The wavevectors were chosen by the learned potentials PET-OMAD and PET-MAD, which give 6.0 and 5.9 × 10⁻⁶/K for the mean coefficient, on structures that the potentials relaxed and DFT didn't. In our tests such a set typically missed a denser one's mean coefficient by 1%, and one time in ten by 4%.", "No mode at these wavevectors has a negative Grüneisen parameter.", "In DFT the crystal has no imaginary mode at the wavevectors that were calculated for these numbers, near the volume that zero-point motion gives it. The electrons are smeared by 0.25 eV, which can hide an instability that comes from states near the Fermi level. The crystal is stable throughout the zone in the learned potentials PET-OMAD, PET-MAD and PET-OMat, on structures that the potentials relaxed and DFT didn't.", "A separate calculation of its harmonic spectrum, by frozen waves, found no imaginary mode at its own wavevectors."]}, "run_times": {"this_property": ["The learned potential PET-OMAD, relaxation, and quasi-harmonic phonons in supercells (8-atom unit cell): 80 s on 4 vCPUs (AMD EPYC).", "The learned potential PET-MAD, relaxation, and quasi-harmonic phonons in supercells (8-atom unit cell): 1.7 min on 4 vCPUs (AMD EPYC).", "The learned potential PET-OMat, relaxation, and quasi-harmonic phonons in supercells (8-atom unit cell): 80 s on 4 vCPUs (AMD EPYC).", "r²SCAN single point, 6 runs (8 atoms, 1,024 k-points): 7 to 10 s each on 4 vCPUs (AMD EPYC), summing to 53 s.", "r²SCAN single point, 16 runs (32 atoms): from 30 s (80 k-points) to 41 s (96 k-points) on 16 vCPUs (AMD EPYC), summing to 9.7 min.", "Together these used 2.9 vCPU-hours."]}}